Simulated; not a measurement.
{"formula": "Mg2NiZn2", "space_group": "Ibam", "property": "plasma frequency and Fermi velocity", "method": {"name": "r²SCAN", "program": "The DFT code and BoltzTraP2 26.3.1", "known_error": "In our tests on 28 metals, its plasma frequencies missed the measured ones by 13% in the median and were mostly too high, most of all in the magnets Fe and FeSn, at 1.7 and 2.6 times the measured."}, "notes": ["BoltzTraP2 interpolated the bands from 1455 irreducible k-points. The sums over the Fermi surface are at 300 K, without spin–orbit coupling. The plasma frequency is Drude's, unscreened. All electrons are taken to have one mean free path λ, which isn't calculated. Correlations that make electrons heavier are left out."], "structure": {"cell": {"a": 5.495, "b": 11.821, "c": 4.967}, "sites": [["Mg", "8j", 0.1803, 0.1744, 0], ["Ni", "4a", 0, 0, 0.25], ["Zn", "8j", 0.1618, 0.4198, 0]], "relaxed_in": "r²SCAN", "starting_structure": "a calculated one from the Open Quantum Materials Database"}, "values": {"plasma_frequency_eV": 4.7, "rms_fermi_velocity_1e5_m_per_s": 6.99, "resistivity_times_mean_free_path_1e-16_ohm_m2": 17.1, "lowest_plasma_frequency_eV": 3.88, "highest_plasma_frequency_eV": 5.87, "resistivity_times_mean_free_path_along_best_axis_1e-16_ohm_m2": 11.4, "resistivity_times_mean_free_path_along_worst_axis_1e-16_ohm_m2": 23.7}, "ground_state": {"method": "r²SCAN", "program": "dft", "energy_above_hull_meV_per_atom": 115, "magnetic_order": "none"}, "notes_on_the_results": {"notes": ["The plasma frequency is 5.87 eV along a, 4.08 along c and 3.88 along b, with a root mean square of 4.70. On their own k-mesh, these sums have 0.28 states per eV and atom at the Fermi level.", "The resistivity times λ is 11.4 × 10⁻¹⁶ Ω m² along a, 22.3 along b and 23.7 along c, with a harmonic mean of 17.1."]}, "run_times": {"this_property": ["r²SCAN single point with band energies, 7 runs (10 atoms, 288 k-points): from 7 s (bands at 93 k-points) to 32 s (bands at 1,455 k-points) on 16 vCPUs, summing to 2.4 min.", "BoltzTraP2, band interpolation and Boltzmann transport, 4 runs (10 atoms, 6 bands): from 7 s (93 irreducible k-points) to 16 s (1,455 irreducible k-points) on 4 vCPUs (AMD EPYC), summing to 43 s.", "Together these used 41 vCPU-minutes."]}}